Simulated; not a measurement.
{"material": "amorphous Si₀.₇Ga₀.₃O₁.₁₃N₀.₄₈ on 4H-SiC", "family": "amorphous insulators on GaN and silicon carbide", "design": {"channel": "4H-SiC", "host": "Si", "guest": "Ga", "share": 0.3, "nitrogen": 0.3}, "what": "one cell of amorphous Si₀.₇Ga₀.₃O₁.₁₃N₀.₄₈", "formula": "Ga14N22O54Si33", "method": "Quenched from the melt with the learned potential PET-MAD, which also gave the vibrations, and relaxed with its cell in r²SCAN (our DFT code). The gap with vibrations is from one snapshot, so its difference from the gap at rest is noisy. A gap is at Γ. It passes over one filled level for every 20 anions, and up to as many empty ones that are spread over fewer than ten atoms. The optical permittivity is from r²SCAN in VASP.", "check_against_measurements": {"summary": "Barriers for holes were compared with 18 photoemission values from three groups, mostly of simple oxides on GaN. A change of insulator within one group's values was 0.63 eV off, against 1.03 eV for predicting no change, but among the metal oxides alone it was hardly better than predicting no change. Barriers for electrons failed the same check (1.6 eV off, no better than no change), and oxynitrides, the interface's own dipole and the other properties are unchecked.", "properties": {"barrier for holes": {"bar": "missed, with an error in a change of 0.63 eV, where 0.5 was allowed and predicting no change gives 1.03", "least_change_taken_as_resolved": "0.65 eV"}}, "failed": {"barrier for electrons": "an error in a change of 1.63 eV, against a bar of 0.50 and 1.60 for predicting no change"}}, "known_limit": "Against 12 measured cases on GaN and SiC, ten of this method's conduction edges were within about 0.8 eV, as often high as low. MgO's was about 3 eV too low, and that of an oxide of Al and Ti 1.5 eV too high. So a change in the barrier for electrons between insulators was no better than predicting none.", "caveats": ["By our own rule, a cell is partly crystallised if its cations' strongest Bragg peak is over half a perfect crystal's. Glassy ones have 0.15 to 0.4 of it, and some lie between.", "The hybrid's gaps of these glasses can miss those of real films by about 2 eV either way. Silica's is 9.9 eV against a measured 8.9 (Afanas'ev and Stesmans, 2000), and MgO's barriers on GaN are 2.3 eV for holes and 0.1 for electrons, against a measured 1.2 and 2.8 (Supardan and colleagues, 2019)."], "quench_ps": 13.8, "partly_crystallised": false, "density_g_cm3": 2.916, "optical_permittivity_zz": 2.699, "gap_ev": {"r2scan": 3.137, "hse06": 4.181, "dielectric_dependent_pbe0": 6.066, "dielectric_dependent_pbe0_with_vibrations": 5.555}, "cations": {"Ga": {"anions_around": 3.786, "median_bond_angstrom": 1.873}, "Si": {"anions_around": 4.0, "median_bond_angstrom": 1.659}}, "largest_force_left_ev_angstrom": 0.029, "structure_from_learned_potential": {"lattice_angstrom": [[12.071, 0.0, 0.0], [0.0, 12.071, 0.0], [0.0, 0.0, 12.071]], "sites_fractional": [["O", 0.2857, 0.8288, 0.9037], ["O", 0.4407, 0.3298, 0.5837], ["O", 0.0337, 0.3377, 0.524], ["Si", 0.5479, 0.9503, 0.8223], ["Si", 0.4163, 0.5599, 0.7821], ["Si", 0.0119, 0.1466, 0.7307], ["Ga", 0.1642, 0.2378, 0.5328], ["O", 0.5623, 0.4332, 0.2765], ["N", 0.5323, 0.4279, 0.0535], ["O", 0.9936, 0.3491, 0.9593], ["Si", 0.6682, 0.9527, 0.995], ["Si", 0.8847, 0.5731, 0.4655], ["Si", 0.6775, 0.1441, 0.1905], ["Si", 0.0315, 0.387, 0.2072], ["O", 0.8056, 0.8201, 0.7997], ["O", 0.8809, 0.5371, 0.9287], ["Ga", 0.7015, 0.7224, 0.4968], ["O", 0.5206, 0.9165, 0.6954], ["Ga", 0.8181, 0.9667, 0.7927], ["O", 0.2475, 0.8129, 0.1435], ["O", 0.3964, 0.2035, 0.7543], ["Si", 0.9172, 0.1787, 0.2729], ["Ga", 0.5214, 0.0032, 0.1857], ["O", 0.9237, 0.7449, 0.9726], ["Ga", 0.4162, 0.5302, 0.0775], ["Si", 0.4367, 0.1734, 0.878], ["Si", 0.5983, 0.8344, 0.3573], ["Si", 0.1535, 0.1119, 0.2914], ["O", 0.9915, 0.8247, 0.1753], ["O", 0.8479, 0.4418, 0.4903], ["O", 0.5199, 0.1299, 0.5719], ["O", 0.1961, 0.0369, 0.0185], ["Si", 0.0637, 0.2898, 0.8628], ["O", 0.7289, 0.4866, 0.1353], ["O", 0.3039, 0.1571, 0.5697], ["N", 0.6351, 0.0519, 0.0865], ["O", 0.7252, 0.8376, 0.3996], ["Si", 0.2944, 0.1071, 0.0778], ["O", 0.1503, 0.6167, 0.1812], ["N", 0.4577, 0.6785, 0.0332], ["N", 0.1824, 0.2154, 0.3797], ["O", 0.9708, 0.4193, 0.3258], ["Si", 0.2245, 0.5268, 0.2467], ["Si", 0.9315, 0.3528, 0.4373], ["Si", 0.6199, 0.4021, 0.1584], ["Si", 0.2487, 0.288, 0.2744], ["N", 0.783, 0.8763, 0.0182], ["Si", 0.9241, 0.8559, 0.0494], ["O", 0.2139, 0.63, 0.5795], ["O", 0.2045, 0.5433, 0.3801], ["N", 0.1715, 0.3953, 0.2209], ["O", 0.5816, 0.7398, 0.5925], ["O", 0.5426, 0.9225, 0.4657], ["O", 0.6785, 0.0095, 0.8526], ["Si", 0.2804, 0.8434, 0.441], ["O", 0.5663, 0.7045, 0.3874], ["Si", 0.9849, 0.4825, 0.9877], ["Si", 0.1468, 0.6369, 0.4587], ["Si", 0.4175, 0.2042, 0.6217], ["O", 0.8833, 0.2364, 0.3917], ["N", 0.3633, 0.5341, 0.2245], ["O", 0.1807, 0.9758, 0.2528], ["N", 0.5846, 0.104, 0.2934], ["O", 0.9944, 0.2833, 0.744], ["O", 0.418, 0.5392, 0.6473], ["Ga", 0.8543, 0.5264, 0.2172], ["O", 0.2319, 0.9571, 0.4857], ["O", 0.8983, 0.0688, 0.7309], ["N", 0.4238, 0.5056, 0.4465], ["N", 0.0679, 0.1457, 0.867], ["O", 0.1513, 0.7515, 0.7464], ["O", 0.2989, 0.4696, 0.0039], ["Si", 0.499, 0.8465, 0.5802], ["O", 0.4939, 0.6677, 0.8144], ["N", 0.0217, 0.5845, 0.4904], ["N", 0.6888, 0.6707, 0.9426], ["Si", 0.3703, 0.4415, 0.5611], ["Ga", 0.2137, 0.03, 0.6154], ["O", 0.5397, 0.2521, 0.9052], ["O", 0.1005, 0.5385, 0.9481], ["Ga", 0.0872, 0.4688, 0.5849], ["O", 0.3534, 0.8748, 0.3271], ["O", 0.8101, 0.6447, 0.5506], ["N", 0.3764, 0.0022, 0.1354], ["O", 0.1807, 0.3571, 0.8544], ["O", 0.3704, 0.3304, 0.3142], ["Si", 0.1796, 0.6251, 0.7147], ["Ga", 0.7383, 0.5249, 0.9644], ["O", 0.3525, 0.1821, 0.9832], ["Si", 0.2993, 0.9179, 0.2135], ["Ga", 0.1278, 0.75, 0.2388], ["Ga", 0.3344, 0.763, 0.0228], ["Ga", 0.554, 0.0831, 0.4371], ["N", 0.3799, 0.786, 0.5299], ["N", 0.1719, 0.7599, 0.3922], ["N", 0.9698, 0.4845, 0.1279], ["Si", 0.5519, 0.7146, 0.9316], ["Ga", 0.4521, 0.6516, 0.4846], ["O", 0.2374, 0.3988, 0.5686], ["N", 0.0938, 0.1255, 0.6208], ["Si", 0.5546, 0.3849, 0.9207], ["N", 0.9874, 0.9803, 0.0315], ["N", 0.0146, 0.0799, 0.2911], ["O", 0.4672, 0.0437, 0.8677], ["O", 0.0952, 0.9281, 0.8515], ["O", 0.5631, 0.867, 0.2366], ["Ga", 0.0275, 0.979, 0.1807], ["Si", 0.2032, 0.861, 0.8045], ["O", 0.9773, 0.2647, 0.1876], ["O", 0.6671, 0.2753, 0.1609], ["O", 0.841, 0.6067, 0.3397], ["Si", 0.2149, 0.4811, 0.9039], ["O", 0.2691, 0.9406, 0.7208], ["O", 0.6802, 0.4124, 0.8884], ["Si", 0.0867, 0.0286, 0.9408], ["Si", 0.7942, 0.7632, 0.9239], ["Si", 0.4334, 0.4533, 0.3153], ["O", 0.8077, 0.1233, 0.2201], ["N", 0.5679, 0.8602, 0.93], ["O", 0.0797, 0.5355, 0.7182], ["O", 0.4675, 0.4503, 0.8398], ["N", 0.2762, 0.5694, 0.8057], ["N", 0.2347, 0.1756, 0.1865]]}, "structure_after_r2scan": {"lattice_angstrom": [[12.009, -0.215, -0.061], [-0.215, 12.25, 0.027], [-0.061, 0.027, 11.909]], "sites_fractional": [["O", 0.2799, 0.8296, 0.9098], ["O", 0.4432, 0.3306, 0.5864], ["O", 0.0338, 0.3356, 0.5243], ["Si", 0.5471, 0.9518, 0.8232], ["Si", 0.4129, 0.5614, 0.7828], ["Si", 0.0119, 0.1438, 0.7288], ["Ga", 0.1667, 0.239, 0.533], ["O", 0.5677, 0.4335, 0.277], ["N", 0.5292, 0.4265, 0.0527], ["O", 0.9851, 0.3478, 0.9548], ["Si", 0.6694, 0.9529, 0.9963], ["Si", 0.8822, 0.5668, 0.466], ["Si", 0.6778, 0.1468, 0.1872], ["Si", 0.0336, 0.3871, 0.207], ["O", 0.8009, 0.8207, 0.7967], ["O", 0.8787, 0.5367, 0.9269], ["Ga", 0.705, 0.7221, 0.4986], ["O", 0.5183, 0.9198, 0.6945], ["Ga", 0.8165, 0.965, 0.7896], ["O", 0.2429, 0.8187, 0.1456], ["O", 0.3945, 0.1969, 0.7513], ["Si", 0.9194, 0.1775, 0.2722], ["Ga", 0.5225, 0.0021, 0.1863], ["O", 0.9177, 0.7452, 0.973], ["Ga", 0.4175, 0.5301, 0.0773], ["Si", 0.4402, 0.1723, 0.876], ["Si", 0.6031, 0.8352, 0.3581], ["Si", 0.1531, 0.1158, 0.2898], ["O", 0.989, 0.8189, 0.179], ["O", 0.8457, 0.4354, 0.4896], ["O", 0.5246, 0.1346, 0.5707], ["O", 0.1991, 0.038, 0.0153], ["Si", 0.0583, 0.2869, 0.8634], ["O", 0.7297, 0.486, 0.1314], ["O", 0.3076, 0.1556, 0.5611], ["N", 0.6353, 0.053, 0.0836], ["O", 0.7314, 0.8369, 0.4005], ["Si", 0.2962, 0.1097, 0.0778], ["O", 0.1605, 0.6183, 0.1772], ["N", 0.4524, 0.6789, 0.0339], ["N", 0.1827, 0.2189, 0.3782], ["O", 0.9699, 0.4176, 0.3248], ["Si", 0.2299, 0.5291, 0.2476], ["Si", 0.9303, 0.3506, 0.4375], ["Si", 0.6201, 0.4007, 0.1566], ["Si", 0.2501, 0.291, 0.272], ["N", 0.7828, 0.8774, 0.018], ["Si", 0.923, 0.8536, 0.0515], ["O", 0.2129, 0.6317, 0.5825], ["O", 0.2079, 0.5489, 0.3815], ["N", 0.1741, 0.3984, 0.2229], ["O", 0.5931, 0.7495, 0.5987], ["O", 0.5495, 0.9228, 0.4657], ["O", 0.681, 0.0086, 0.852], ["Si", 0.2818, 0.8421, 0.4438], ["O", 0.5662, 0.707, 0.3895], ["Si", 0.981, 0.4794, 0.9838], ["Si", 0.1455, 0.6369, 0.4598], ["Si", 0.4206, 0.2038, 0.6181], ["O", 0.8832, 0.2342, 0.3906], ["N", 0.3697, 0.5357, 0.2273], ["O", 0.1801, 0.9813, 0.2566], ["N", 0.5876, 0.105, 0.2932], ["O", 0.9926, 0.2772, 0.7408], ["O", 0.4166, 0.5401, 0.6474], ["Ga", 0.8578, 0.5215, 0.2153], ["O", 0.2357, 0.952, 0.4911], ["O", 0.8982, 0.0638, 0.722], ["N", 0.4286, 0.5031, 0.4475], ["N", 0.0624, 0.1444, 0.8696], ["O", 0.1474, 0.7503, 0.7499], ["O", 0.295, 0.469, 0.0079], ["Si", 0.5046, 0.8449, 0.5808], ["O", 0.4917, 0.6691, 0.8135], ["N", 0.0209, 0.5785, 0.4905], ["N", 0.6836, 0.6731, 0.9455], ["Si", 0.3738, 0.4392, 0.5628], ["Ga", 0.2162, 0.0314, 0.6162], ["O", 0.5417, 0.2574, 0.8985], ["O", 0.0985, 0.5357, 0.9455], ["Ga", 0.0885, 0.4656, 0.5858], ["O", 0.353, 0.8792, 0.3289], ["O", 0.8072, 0.6366, 0.5491], ["N", 0.3756, 0.0086, 0.1393], ["O", 0.1765, 0.3567, 0.8558], ["O", 0.3749, 0.3309, 0.3108], ["Si", 0.1759, 0.6265, 0.7178], ["Ga", 0.7352, 0.5308, 0.9627], ["O", 0.3586, 0.183, 0.9828], ["Si", 0.2962, 0.9238, 0.2161], ["Ga", 0.1279, 0.7462, 0.2379], ["Ga", 0.3291, 0.76, 0.0276], ["Ga", 0.5576, 0.0818, 0.4376], ["N", 0.3841, 0.7828, 0.5287], ["N", 0.1702, 0.7593, 0.3929], ["N", 0.9719, 0.4814, 0.1264], ["Si", 0.548, 0.7172, 0.933], ["Ga", 0.4468, 0.65, 0.48], ["O", 0.2391, 0.3965, 0.5703], ["N", 0.0995, 0.126, 0.6224], ["Si", 0.5503, 0.3886, 0.9169], ["N", 0.9908, 0.9758, 0.0376], ["N", 0.0135, 0.0801, 0.2929], ["O", 0.4728, 0.046, 0.8691], ["O", 0.0911, 0.9288, 0.8509], ["O", 0.5659, 0.8688, 0.2362], ["Ga", 0.0245, 0.9725, 0.1908], ["Si", 0.1986, 0.8617, 0.8078], ["O", 0.9831, 0.2636, 0.1878], ["O", 0.666, 0.2766, 0.1588], ["O", 0.8406, 0.6002, 0.338], ["Si", 0.2122, 0.48, 0.9048], ["O", 0.2671, 0.9419, 0.7248], ["O", 0.6741, 0.4232, 0.8806], ["Si", 0.0854, 0.0277, 0.9423], ["Si", 0.789, 0.766, 0.9228], ["Si", 0.439, 0.4529, 0.3153], ["O", 0.8082, 0.1265, 0.2144], ["N", 0.5658, 0.861, 0.9307], ["O", 0.0764, 0.5333, 0.7186], ["O", 0.4584, 0.4516, 0.8405], ["N", 0.2735, 0.5711, 0.8078], ["N", 0.2346, 0.1796, 0.1834]]}, "run_times": ["r²SCAN and HSE06 on the channel's crystal in our DFT code (8 atoms): 8 s on 16 vCPUs (Intel Xeon).", "melt, quench and vibrations of the glass with PET-MAD, 6 runs (123 atoms): 2,145 to 3,449 s each on 4 vCPUs (AMD EPYC).", "r²SCAN relaxation of the glass in our DFT code, 6 runs (123 atoms): 153 to 529 s each on 16 vCPUs (AMD EPYC, Intel Xeon).", "levels of the glass in our DFT code, once with HSE06 and twice with dielectric-dependent PBE0, 6 runs (123 atoms): 252 to 461 s each on 16 vCPUs (AMD EPYC, Intel Xeon).", "melt and quench of the insulator on the channel with PET-MAD, 10 runs (301 atoms): 1,266 to 3,832 s each on 16 vCPUs (AMD EPYC, Intel Xeon).", "r²SCAN relaxation of the stack in our DFT code, 10 runs (397 atoms): 159 to 298 s each on 16 vCPUs (AMD EPYC, Intel Xeon)."]}